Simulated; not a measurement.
{"formula": "Cs3Nd2HoTe6", "space_group": "C2/m", "property": "relaxed structure and formation energy", "method": {"name": "r²SCAN+rVV10", "program": "our DFT code"}, "notes": ["A learned potential took the relaxation's first steps, and DFT finished it. No distortion of lower symmetry was looked for, except any that an order of spins or orbitals brings, so the crystal may be unstable against one.", "The values with spin–orbit coupling rest on a further run, with no atom moved. All the others leave it out. In our tests on six compounds, our DFT code and VASP differed by 0.01 eV per atom on average in the coupling's effect on the formation energy.", "The hull is built from a list of measured and predicted phases of these elements, in the same method. Most of those were relaxed by a learned potential and then loosely by DFT, which in a few left the potential's cell as it was.", "A label such as Cs1 counts that element's sites, in the structure's order.", "The formation energy is relative to bcc Cs, double hcp Nd, hcp Ho (taken without spin, though weak 5d moments would lower that metal by about 20 meV per atom in r²SCAN with 4f frozen) and trigonal Te.", "Our list of phases has no other structure of this formula, so none was compared.", "Nd and Ho are calculated as trivalent, with their 4f electrons held in the core, so those moments and levels are left out. Their PAW files are pslibrary's, regenerated with an added f projector that was set by agreement with VASP.", "Holding 4f in the core leaves false steps in formation energy from one lanthanide to the next. The energy above the hull mostly cancels these steps. A frozen 4f shell overstates the lanthanides' contraction. In our r²SCAN tests against measured cells, insulators' volumes were typically 2% too large with Pr or Nd and 1 to 2% too small with Dy to Tm, against 0.5% too large with Y, La or Lu.", "The gap in r²SCAN+rVV10 is typically 20 to 30% too narrow, by our tests.", "With spin–orbit coupling a gap in r²SCAN+rVV10 is usually too narrow, so it needn't be nearer the real one than the gap without.", "Its values with spin–orbit coupling are our DFT code's without it, plus the changes that VASP finds in r²SCAN, since our DFT code can't add it with our PAW files that hold 4f electrons in the core."], "values": {"formation_energy_eV_per_atom": -1.672, "energy_above_hull_meV_per_atom": 3, "band_gap_eV": 1.5, "gap_is_direct": false, "least_direct_gap_eV": 2.03, "density_g_per_cm3": 5.57, "volume_Å3_per_atom": 40.19, "magnetic_order_without_4f_moments": "none", "formation_energy_with_spin_orbit_eV_per_atom": -1.659, "band_gap_with_spin_orbit_eV": 1.21, "least_direct_gap_with_spin_orbit_eV": 1.91, "dimensions_of_bonding": 3, "is_polar": false, "nearest_neighbours_Å": {"Ho–Te": 3.1, "Nd–Te": 3.18, "Cs–Te": 3.76}, "neighbours": {"Cs1": "6 Te (4 at 3.76 and 2 at 3.83 Å)", "Cs2": "6 Te (2 at 3.76, 2 at 3.78 and 2 at 3.81 Å)", "Nd": "6 Te (2 at 3.18 and 4 at 3.19 Å) [NdTe₆ octahedron, angles 85 to 93°]", "Ho": "6 Te at 3.10 Å [HoTe₆ octahedron]", "Te1": "1 Ho at 3.10 Å, 2 Nd at 3.19 Å and 3 Cs (2 at 3.78 and 1 at 3.83 Å)", "Te2": "1 Ho at 3.10 Å, 2 Nd at 3.18 and 3.19 Å and 3 Cs (2 at 3.76 and 1 at 3.81 Å)"}, "lowest_mixture_of_other_formulas": [{"formula": "CsNdTe2", "space_group": "R-3m", "share_of_atoms": 0.667, "formation_energy_eV_per_atom": -1.686, "structure_is_from": "the Materials Project"}, {"formula": "CsHoTe2", "space_group": "P6_3/mmc", "share_of_atoms": 0.333, "formation_energy_eV_per_atom": -1.654, "structure_is_by_analogy": true}], "energy_above_that_mixture_meV_per_atom": 3}, "structure": {"cell": {"a": 7.923, "b": 13.723, "c": 9.256, "beta": 106.59}, "sites": [["Cs", "2a", 0, 0, 0], ["Cs", "4g", 0, 0.33, 0], ["Nd", "4h", 0, 0.1663, 0.5], ["Ho", "2d", 0, 0.5, 0.5], ["Te", "4i", 0.2409, 0, 0.6959], ["Te", "8j", 0.227, 0.3377, 0.6943]], "relaxed_in": "r²SCAN+rVV10", "before_relaxation": {"source": "a calculated one from the Alexandria database", "space_group": "C2/m", "cell": {"a": 8.024, "b": 13.898, "c": 9.329, "beta": 106.67}, "sites": [["Cs", "2a", 0, 0, 0], ["Cs", "4g", 0, 0.331, 0], ["Nd", "4h", 0, 0.1664, 0.5], ["Ho", "2d", 0, 0.5, 0.5], ["Te", "4i", 0.2396, 0, 0.6934], ["Te", "8j", 0.2266, 0.3375, 0.6925]]}}, "notes_on_the_results": {"notes": ["Through its 6 Te, Nd shares edges with 3 Nd and 3 Ho. Through its 6 Te, Ho shares edges with 6 Nd. That count leaves out Cs.", "No moments survive from a start with parallel spins.", "The band gap is indirect, from Γ to the zone-boundary point k = (0, 1, 0). The least direct gap lies at a point near k = (0.51, 0.33, −0.45). Here k is in the reciprocal axes of the conventional cell.", "In VASP's r²SCAN, the gap with spin–orbit coupling is 1.25 eV, against 1.55 eV without it. Its band edges weren't searched for again with spin–orbit coupling, so its gap with that may be too wide."], "on_the_method": {"known_error": "On compounds with a large volume per atom in our tests, it missed measured formation enthalpies by 0.06 eV per atom and volumes by 1.7% on average. Its competing phases and elements may have used any of our builds. Put on one zero, their energies agreed within 0.13 meV per atom in nine of ten, but about one magnetic run in fifty ended in another state."}}, "run_times": {"relaxation_and_ground_state": ["The learned potential PET-OMat, first guess at the structure, which DFT may not use (12 atoms): 6 s on 4 vCPUs (AMD EPYC).", "Our DFT code, r²SCAN+rVV10 single point (12 atoms, 3×3×3 k-mesh, spin-polarised): 33 s on 4 vCPUs (Intel Xeon).", "Our DFT code, r²SCAN+rVV10 relaxation, 2 runs (12 atoms): 15 s (100 k-points, 2 steps) and 21 s (3×3×3 k-mesh, 6 steps) on 16 vCPUs (Intel Xeon).", "Our DFT code, r²SCAN+rVV10 single point with band energies, 3 runs (12 atoms, 3×3×3 k-mesh): from 12 s (bands at 65 k-points) to 15 s (bands at 45 k-points) on 16 vCPUs (Intel Xeon), summing to 40 s."]}}